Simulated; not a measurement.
{"formula": "ZrMnNi", "space_group": "Amm2", "property": "magnetic ground state among collinear orders", "method": {"name": "r²SCAN", "program": "dft", "known_error": "On metals of V to Ni other than oxides and halides in our tests, it told rightly whether a magnet has a net moment or is an antiferromagnet in 82 of 96, made strong magnets' net moments 14% too large on average, and gave moments to 13 of 22 that have no magnetic order. Its competing phases and elements may have used any of our builds. Put on one zero, their energies agreed within 0.13 meV per atom in nine of ten, but about one magnetic run in fifty ended in another state."}, "notes": ["The moments are spins alone, and a site's is that within a sphere whose radius is about 0.4 of its atom's shortest bond.", "A label such as Zr1 counts that element's sites, in the structure's order.", "Moments that are too large can reverse the polarisation's sign, as they do in iron.", "In our tests r²SCAN made most magnetic metals' net moments too large, a few by over half. A weak moment can be several times too large, and even a large one may not be real.", "r²SCAN's large moments on Mn made several metals' volumes over 5% too large in our tests."], "caution": "Some of these results are doubtful; see the notes after them.", "values": {"magnetic_order": "ferrimagnetic", "kind_of_order_is_decided_in_this_method": true, "net_moment_μB_per_formula_unit": 2.59, "magnetisation_T": 0.66, "site_moments_μB": {"Zr1": -0.72, "Zr2": -0.56, "Mn1": 3.29, "Mn2": 3.17, "Ni1": 0.59, "Ni2": 0.38, "Ni3": 0.4}, "spin_polarisation_at_fermi_level_percent": -12, "list_of_orders": [{"order": "parallel spins on Mn1 and Mn2 with Zr1 and Zr2 opposed", "energy_meV_per_magnetic_atom": 0}, {"order": "spins opposed in none of the Mn2–Mn2 pairs at 2.53 Å, none of the Mn1–Mn2 pairs at 2.65 Å, all of the Mn1–Mn1 pairs at 3.89 Å and none of the Mn1–Mn2 pairs at 4.33 Å", "energy_meV_per_magnetic_atom": 27}, {"order": "spins opposed in all of the Mn2–Mn2 pairs at 2.53 Å, half of the Mn1–Mn2 pairs at 2.65 Å, none of the Mn1–Mn1 pairs at 3.89 Å and half of the Mn1–Mn2 pairs at 4.33 Å", "energy_meV_per_magnetic_atom": 54}]}, "structure": {"cell": {"a": 8.221, "b": 5.125, "c": 8.672}, "sites": [["Zr", "4c", 0.1899, 0, 0], ["Zr", "4c", 0.3158, 0, 0.3326], ["Mn", "4c", 0.2632, 0, 0.6655], ["Mn", "4d", 0, 0.2472, 0.2579], ["Ni", "2a", 0, 0, 0.5084], ["Ni", "2b", 0.5, 0, 0.8398], ["Ni", "4e", 0.5, 0.2593, 0.5816]], "relaxed_in": "r²SCAN", "starting_structure": "a calculated one from the Materials Project"}, "ground_state": {"method": "r²SCAN", "program": "dft", "energy_above_hull_meV_per_atom": 29}, "notes_on_the_results": {"notes": ["By their coarse meshes of k-points, the list's energies can be several meV off.", "The polarisation is averaged over about 0.1 eV, and is negative since it favours the minority spin.", "Another structure of this formula, one from the Materials Project in space group Imma, lies 24 meV per atom below the crystal.", "This is the lowest state found from 17 collinear starts. The list's distances and energies, per magnetic atom, are from rougher runs with fewer k-points, on the structure relaxed from parallel spins. With the two compared states relaxed and with the full k-points, the best other state whose large spins aren't parallel lies 22 meV per magnetic atom higher. The list leaves out further states, from +66 up. The atoms that count as magnetic here are all of the Mn and 1/4 of the Ni."]}}